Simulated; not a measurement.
{"formula": "ZnAl2Se3S", "space_group": "P1", "property": "lattice thermal conductivity", "of": {"temperature_K": 300}, "method": {"name": "the phonons' Boltzmann equation with three-phonon, four-phonon and isotope scattering, and wave-like tunnelling between branches, on forces from r²SCAN", "program": "The DFT code, phono3py 4.13 and FourPhonon 1.3, with our own scripts for the force constants", "known_error": "In our test of r²SCAN near 300 K on 44 crystals that are bonded in three dimensions, it lay typically 13% above single crystals' measured values and 50% above polycrystals', and one in ten was off by a factor of 2."}, "notes": ["Se and S are ordered here on sites with like surroundings, over which a real sample may mix them at random. The conductivity is the ordered model's. Scattering by disorder is left out, so the disordered alloy's may be several times lower, above all where it mixes unlike masses.", "The conductivity is a mean over directions, for the perfect lattice as it is at 0 K, whether or not that survives to this temperature.", "The force constants were fitted to the forces in 296 randomly displaced supercells, with Born charges found by perturbation theory with r²SCAN.", "The strongest bonds set the cubic forces' share, which says little of a loosely held atom.", "The carriers' medians are weighted by the heat that each mode carries, and that of the free path needn't be the product of the other two. These medians follow whichever modes still carry the heat, so more scattering can raise them.", "Branches are counted from the lowest at each wavevector.", "The phonons' mesh has 1,859 wavevectors, and a listed mode's share of the heat is that of all its equivalent wavevectors together. The modes nearest Γ also stand for the longer waves that the mesh misses, so their shares, and those of the lowest frequencies, depend on the mesh.", "The grains' walls are taken to scatter every phonon. The values by axis within one grain include tunnelling.", "An element's sites are numbered in the order in which the structure lists them.", "Wavevectors q are in the reciprocal axes of the conventional cell.", "The remaining notes are on the crystal's structure and ground state.", "The gap in r²SCAN is typically 20 to 30% too narrow, by our tests."], "values": {"conductivity_W_per_m_K": 11, "conductivity_by_axis_W_per_m_K": {"a": 9.6, "b": 9.7, "c": 11}, "principal_conductivities_W_per_m_K": [9.6, 9.7, 12], "isotopically_pure_conductivity_W_per_m_K": 11, "conductivity_in_100_nm_grains_W_per_m_K": 4.5, "conductivity_by_axis_within_one_100_nm_grain_W_per_m_K": {"a": 4.2, "b": 4.2, "c": 4.8}, "frequency_below_which_heat_is_carried_in_100_nm_grains_cm-1": {"50%": 56, "90%": 111}, "percent_of_heat_by_the_lowest_three_branches_in_100_nm_grains": 83, "lattice_thermal_diffusivity_mm2_per_s": 6.7, "isochoric_heat_capacity_MJ_per_m3_K": 1.59, "heat_carriers": {"median_free_path_nm": 150, "median_speed_km_per_s": 2.6, "median_lifetime_ps": 54, "percent_of_heat_capacity_that_carries_half_the_heat": 0.99}, "frequency_below_which_heat_is_carried_cm-1": {"50%": 45, "90%": 73}, "percent_of_heat_by_frequency_cm-1": {"0 to 20": 12, "20 to 40": 31, "40 to 60": 35, "60 to 80": 14, "80 to 100": 3, "100 to 120": 2, "over 120": 4}, "percent_of_heat_by_branch": {"1": 38, "2": 32, "3": 23, "4": 1, "5": 1, "6": 1, "7 to 21": 5}, "modes_that_carry_the_most_heat": [{"branch": 1, "at": "q = (1/13, 0, 0)", "equivalent_wavevectors": 2, "frequency_cm-1": 12, "speed_km_per_s": 2.9, "lifetime_ps": 420, "percent_of_heat": 1.6}, {"branch": 3, "at": "q = (1/13, 0, 0)", "equivalent_wavevectors": 2, "frequency_cm-1": 23, "speed_km_per_s": 4.3, "lifetime_ps": 170, "percent_of_heat": 1.5}, {"branch": 1, "at": "q = (0, 1/13, −1/13)", "equivalent_wavevectors": 2, "frequency_cm-1": 12, "speed_km_per_s": 2.9, "lifetime_ps": 370, "percent_of_heat": 1.5}, {"branch": 3, "at": "q = (0, 1/13, −1/13)", "equivalent_wavevectors": 2, "frequency_cm-1": 23, "speed_km_per_s": 4.4, "lifetime_ps": 150, "percent_of_heat": 1.4}, {"branch": 3, "at": "q = (0, 0, 1/11)", "equivalent_wavevectors": 2, "frequency_cm-1": 24, "speed_km_per_s": 4.3, "lifetime_ps": 140, "percent_of_heat": 1.2}, {"branch": 1, "at": "q = (1/13, 0, −1/11)", "equivalent_wavevectors": 2, "frequency_cm-1": 13, "speed_km_per_s": 2.3, "lifetime_ps": 440, "percent_of_heat": 1.1}, {"branch": 3, "at": "q = (0, 1/13, 2/143)", "equivalent_wavevectors": 2, "frequency_cm-1": 28, "speed_km_per_s": 4.8, "lifetime_ps": 95, "percent_of_heat": 1.1}, {"branch": 3, "at": "q = (1/13, 0, −1/11)", "equivalent_wavevectors": 2, "frequency_cm-1": 27, "speed_km_per_s": 4.7, "lifetime_ps": 92, "percent_of_heat": 1.0}], "heat_capacity_weighted_anharmonic_linewidth_percent_of_frequency": 0.91, "cubic_forces_at_classical_thermal_displacements_percent_of_harmonic": 17, "four_phonon_percent_of_heat_carrying_phonons_scattering": 7, "tunnelling_percent_of_conductivity": 0}, "structure": {"cell": {"a": 5.504, "b": 5.517, "c": 6.625, "alpha": 114.62, "beta": 113.78, "gamma": 90.62}, "sites": [["Zn", "1a", 0, 0, 0], ["Al", "1a", 0.5109, 0.5101, 0.9999], ["Al", "1a", 0.7537, 0.2659, 0.5098], ["Se", "1a", 0.1349, 0.1237, 0.7368], ["Se", "1a", 0.3843, 0.8765, 0.2668], ["Se", "1a", 0.8911, 0.4033, 0.2669], ["S", "1a", 0.63, 0.6201, 0.7523]], "relaxed_in": "r²SCAN", "starting_structure": "a calculated one from the Open Quantum Materials Database"}, "ground_state": {"method": "r²SCAN", "program": "dft", "energy_above_hull_meV_per_atom": 6, "magnetic_order": "none"}, "notes_on_the_results": {"notes": ["The direction of the lowest principal value lies 45° from b.", "The conductivity would be 8% higher without four-phonon scattering, and 1% lower in the relaxation-time approximation.", "Our own correction for the longest sound waves, which phono3py's mesh samples poorly, gives 10% of the conductivity.", "By the fitted force constants, the lowest optical mode at Γ is 88 cm⁻¹, with 62% of its kinetic energy on Se (26% on Se2 and 23% on Se3) and 30% on Zn; and the lowest mode of the waves that double the cell, at q = (0, 1/2, 0), is 55 cm⁻¹, with 62% of its kinetic energy on Se (26% on Se1 and 21% on Se3), 23% on Zn and 11% on Al. A mode can be low because its atoms are heavy, so these shares needn't show which atom is held most loosely.", "A separate calculation of its harmonic spectrum, by frozen waves, found no imaginary mode at its own wavevectors."]}, "run_times": {"this_property": ["Drawing of randomly displaced supercells: 1 s on 4 vCPUs (AMD EPYC).", "r²SCAN single point, 244 runs: from 11 s (21 atoms, 9 k-points) to 30 s (28 atoms, 12 k-points) on 4 vCPUs (AMD EPYC), summing to 82 min.", "r²SCAN single point, 56 runs: from 6 s (35 atoms, 12 k-points) to 18 s (35 atoms, 3×3×3 k-mesh) on 16 vCPUs, summing to 9.6 min.", "r²SCAN DFPT permittivity and Born charges with their ground state (7 atoms, 4×4×4 k-mesh, further k-points of its own for the field's response): 17 s on 16 vCPUs (AMD EPYC).", "phono3py and FourPhonon, phonon Boltzmann transport with three-phonon scattering and randomly sampled four-phonon processes, after a fit of force constants to given forces (7 atoms, 1,859 three-phonon q-points): 13 min on 16 vCPUs (AMD EPYC).", "Together these used 12 vCPU-hours."]}}